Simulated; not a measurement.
{"formula": "LiPa2O5", "space_group": "C2/c", "property": "plasma frequency and Fermi velocity", "method": {"name": "r²SCAN", "program": "The DFT code and BoltzTraP2 26.3.1", "known_error": "In our tests on 28 metals, its plasma frequencies missed the measured ones by 13% in the median and were mostly too high, most of all in the magnets Fe and FeSn, at 1.7 and 2.6 times the measured."}, "notes": ["BoltzTraP2 interpolated the bands from 814 irreducible k-points. The sums over the Fermi surface are at 300 K, without spin–orbit coupling. The plasma frequency is Drude's, unscreened. All electrons are taken to have one mean free path λ, which isn't calculated. Correlations that make electrons heavier are left out.", "In reality an actinide's 5f bands are much changed by spin–orbit coupling and by correlation, which are left out, so these figures are only a rough guide wherever those bands reach the Fermi level.", "These are the figures of the magnetic order that is given, and can change much with that order.", "The remaining notes are on the crystal's structure and ground state.", "Few compounds of Pa have been made, so a missing competing phase is likelier than usual.", "A partly filled 5f shell has several states in r²SCAN, and a calculation can end in one that is up to 0.1 eV per atom above the lowest, with another gap and another ranking of the magnetic orders.", "r²SCAN can give a metal moments that are too large, or that the real one lacks, and can choose the wrong order."], "caution": "Some of these results are doubtful; see the notes after them.", "structure": {"cell": {"a": 12.393, "b": 5.297, "c": 5.842, "beta": 95.97}, "sites": [["Li", "4c", 0.25, 0.25, 0], ["Pa", "8f", 0.108, 0.235, 0.5635], ["O", "4e", 0, 0.062, 0.25], ["O", "8f", 0.0883, 0.385, 0.914], ["O", "8f", 0.2197, 0.0705, 0.3264]], "relaxed_in": "r²SCAN", "starting_structure": "a calculated one from the Alexandria database"}, "values": {"plasma_frequency_eV": 0.41, "rms_fermi_velocity_1e5_m_per_s": 0.59, "resistivity_times_mean_free_path_1e-16_ohm_m2": 182, "lowest_plasma_frequency_eV": 0.25, "highest_plasma_frequency_eV": 0.57, "resistivity_times_mean_free_path_along_best_axis_1e-16_ohm_m2": 103, "resistivity_times_mean_free_path_along_worst_axis_1e-16_ohm_m2": 424, "spin_polarisation_of_current_percent": 100}, "ground_state": {"method": "r²SCAN", "program": "dft", "energy_above_hull_meV_per_atom": 55, "magnetic_order": "ferromagnetic", "kind_of_order_is_decided_in_this_method": false}, "notes_on_the_results": {"notes": ["The plasma frequency is 0.57 eV at 7° from c, 0.34 along b and 0.25 at 7° from the normal to the bc plane, with a root mean square of 0.41.", "The resistivity times λ is 103 × 10⁻¹⁶ Ω m² at 6° from c, 226 along b and 424 at 6° from the normal to the bc plane, with a harmonic mean of 182.", "The mean plasma frequency is 0.41 eV for the majority spin and 0.00 eV for the minority spin, which add in squares. In these sums the two spins have 0.22 and 0.00 states per eV and atom. With one relaxation time, the current's spin polarisation is 100%, in favour of the majority spin.", "In this method it has few carriers, whose number rests on a slight overlap of the bands, so these figures are only rough.", "The remaining notes are on the crystal's structure and ground state.", "The ground state's moments on protactinium are the spins alone, without the orbital moments that spin–orbit coupling brings. The real moments on protactinium, and their order, may be quite different, or they may vanish.", "The magnetic order is undecided, since the lowest states are too close to rank with confidence.", "r²SCAN puts the filled 5f levels of protactinium too high and the empty ones too low, which can close a gap, and then makes its magnetic order unreliable. Such salts are usually insulators, so the real crystal may well have a gap.", "Spin–orbit coupling takes the ground state's density of states at the Fermi level from 0.26 to 0.50 per eV per atom."]}, "run_times": {"this_property": ["r²SCAN single point with band energies, 5 runs (16 atoms, 480 k-points, spin-polarised): from 39 s (bands at 112 k-points) to 90 s (bands at 814 k-points) on 16 vCPUs (Intel Xeon), summing to 5.2 min.", "BoltzTraP2, band interpolation and Boltzmann transport, 3 runs (16 atoms): from 4 s (9 bands, 321 irreducible k-points) to 6 s (10 bands, 814 irreducible k-points) on 4 vCPUs (AMD EPYC), summing to 15 s.", "Together these used 84 vCPU-minutes."]}}